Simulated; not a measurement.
{"formula": "PdRhIrO6", "space_group": "P-31c", "property": "relaxed structure and formation energy", "method": {"name": "r²SCAN", "program": "Our DFT code, and our DFT code for spin–orbit coupling, in r²SCAN's locally collinear form", "known_error": "On oxides and halides in our tests, it missed measured formation enthalpies by 0.07 eV per atom and volumes by 1% on average. Its competing phases and elements may have used any of our builds. Put on one zero, their energies agreed within 0.13 meV per atom in nine of ten, but about one magnetic run in fifty ended in another state."}, "notes": ["A learned potential took the relaxation's first steps, and DFT finished it. No distortion of lower symmetry was looked for, except any that an order of spins or orbitals brings, so the crystal may be unstable against one.", "The values with spin–orbit coupling rest on a further run, with no atom moved and the spins started along c. All the others leave it out. In our tests on six compounds, our DFT code and VASP differed by 0.01 eV per atom on average in the coupling's effect on the formation energy.", "The hull is built from a list of measured and predicted phases of these elements, in the same method. Most of those were relaxed by a learned potential and then loosely by DFT, which in a few left the potential's cell as it was.", "In our tests the cohesive energies of 22 transition metals missed by 0.4 eV per atom on average, and a compound carries its elements' errors in proportion.", "The states at the Fermi level are averaged over about 0.1 eV.", "The formation energy is relative to fcc Pd (ferromagnetic in r²SCAN, unlike the real metal; the moments lower that metal by about 10 meV per Pd atom), fcc Rh, fcc Ir and O₂ molecules.", "Our list of phases has no other structure of this formula, so none was compared.", "Without a U, r²SCAN can turn an insulating oxide or halide with moments into a metal.", "The magnetic orders were compared without spin–orbit coupling, which is strong on Rh and Ir, and can change which is lowest.", "r²SCAN can give a metal moments that are too large, or that the real one lacks, and can choose the wrong order."], "values": {"formation_energy_eV_per_atom": -0.693, "energy_above_hull_meV_per_atom": 110, "cohesive_energy_eV_per_atom": 4.44, "band_gap_eV": 0.0, "states_at_fermi_level_per_eV_per_atom": 0.24, "unenhanced_sommerfeld_coefficient_mJ_per_K2_per_mol_of_atoms": 0.55, "density_g_per_cm3": 8.61, "volume_Å3_per_atom": 10.66, "magnetic_order": "ferromagnetic", "kind_of_order_is_decided_in_this_method": true, "net_moment_μB_per_formula_unit": 2.0, "formation_energy_with_spin_orbit_eV_per_atom": -0.706, "band_gap_with_spin_orbit_eV": 0.0, "states_at_fermi_level_with_spin_orbit_per_eV_per_atom": 0.36, "dimensions_of_bonding": 3, "is_polar": false, "nearest_neighbours_Å": {"Ir–O": 1.95, "Rh–O": 1.97, "Pd–O": 2.09}, "neighbours": {"Pd": "6 O at 2.09 Å [PdO₆ octahedron, angles 84 to 96°]", "Rh": "6 O at 1.97 Å [RhO₆ octahedron, angles 83 to 93°]", "Ir": "6 O at 1.95 Å [IrO₆ octahedron, angles 84 to 92°]", "O": "1 Ir at 1.95 Å, 1 Rh at 1.97 Å and 1 Pd at 2.09 Å"}, "shortest_distances_of_other_pairs_Å": {"Rh–Ir": 2.93, "Pd–Rh": 3.64, "Pd–Ir": 3.64}, "lowest_mixture_of_other_formulas": [{"formula": "Rh2IrO6", "space_group": "P4_2/mnm", "share_of_atoms": 0.5, "formation_energy_eV_per_atom": -0.979, "structure_is_by_analogy": true}, {"formula": "PdIrO4", "space_group": "P2/m", "share_of_atoms": 0.333, "formation_energy_eV_per_atom": -0.719, "structure_is_from": "our own calculations"}, {"formula": "PdO2", "space_group": "Pnnm", "share_of_atoms": 0.167, "formation_energy_eV_per_atom": -0.449, "structure_is_by_analogy": true}], "energy_above_that_mixture_meV_per_atom": 110}, "structure": {"cell": {"a": 5.067, "c": 8.633}, "sites": [["Pd", "2b", 0, 0, 0], ["Rh", "2c", "1/3", "2/3", 0.25], ["Ir", "2d", "2/3", "1/3", 0.25], ["O", "12i", 0.0036, 0.3563, 0.6248]], "relaxed_in": "r²SCAN", "before_relaxation": {"source": "a calculated one from the Alexandria database", "space_group": "P-31c", "cell": {"a": 5.15, "c": 8.779}, "sites": [["Pd", "2b", 0, 0, 0], ["Rh", "2c", "1/3", "2/3", 0.25], ["Ir", "2d", "2/3", "1/3", 0.25], ["O", "12i", 0.0047, 0.3604, 0.6257]]}}, "notes_on_the_results": {"notes": ["Through its 6 O, Pd shares corners with 6 Rh and 6 Ir. Through its 6 O, Rh shares edges with 3 Ir, and corners with 6 Pd. Through its 6 O, Ir shares edges with 3 Rh, and corners with 6 Pd.", "The Pd, Rh and Ir ions lie on a symmetry axis and, by a rough count from the net moment, may have their d level partly filled, and no run started from a Jahn–Teller distortion that alternates from ion to ion. So r²SCAN could have missed a gap that needs such a distortion, or an order of the orbitals or charges.", "It has no gap, as the valence and conduction bands overlap, by at least 0.31 eV.", "With spin–orbit coupling it has no gap, as the valence and conduction bands, of both spins together, overlap by at least 0.23 eV. Without it there is none, as they overlap by at least 0.31 eV. The two overlaps come from different k-points, so a change in them needn't all be the coupling's.", "With spin–orbit coupling, Ir's spin density can point many ways within each atom, and r²SCAN has no unique form for that. The run with it takes the locally collinear form, which follows the spin's direction at each point. The gap and Ir's spin can depend strongly on that choice, and on the code. The projected form, which is our DFT code's default and takes only the spin along one axis, tends to give narrower gaps, and the multicollinear form wider ones. None is known to be the most accurate. We haven't tested this form's energies or densities of states against another code."]}, "run_times": {"relaxation_and_ground_state": ["The learned potential PET-MAD, first guess at the structure, which DFT may not use (18 atoms): 11 s on 4 vCPUs (Intel Xeon).", "Our DFT code, r²SCAN single point, 2 runs (18 atoms): 17 s (196 k-points, light settings) and 19 s (48 k-points, spin-polarised) on 4 vCPUs (Intel Xeon).", "Our DFT code, r²SCAN single point, 14 runs (spin-polarised): from 5 s (18 atoms, 196 k-points, light settings) to 2.0 min (36 atoms, 300 k-points) on 16 vCPUs, summing to 5.8 min.", "Our DFT code, r²SCAN relaxation, 2 runs (spin-polarised): 29 s (18 atoms, 320 k-points, 7 steps) and 62 s (36 atoms, 90 k-points, 6 steps) on 16 vCPUs (Intel Xeon).", "Our DFT code, r²SCAN single point with band energies, 5 runs (18 atoms, 600 k-points, spin-polarised): from 12 s (bands at 21 k-points) to 74 s (bands at 474 k-points) on 16 vCPUs, summing to 2.7 min.", "Our DFT code, r²SCAN single point with band energies (18 atoms, 144 k-points, bands at 18 k-points, with the density of states on a finer mesh, spin-polarised): 4.6 min on 4 vCPUs (Intel Xeon).", "Our DFT code, r²SCAN+SOC single point with band energies (18 atoms, 144 k-points, bands at 18 k-points, with a search for the band edges over many further k-points, with the density of states on a finer mesh): 40 min on 4 vCPUs (Intel Xeon).", "Together these used 5.7 vCPU-hours."]}}